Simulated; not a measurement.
{"formula": "RbSrVCl6", "space_group": "P312", "property": "refractive index and optical absorption", "method": {"name": "r²SCAN+U+rVV10 by independent particles, moved to HSE06's gap, without excitons, local fields, phonons or spin–orbit coupling", "program": "dft", "known_error": "We have no test on magnets, and in our tests on 54 other crystals with direct gaps over 1.2 eV, it missed the refractive index measured below the gap by 3% on average."}, "notes": ["In a magnet one shift for all transitions is crude, and those within an ion's own shell, which colour many such crystals, are missing.", "The onsets share the error of HSE06's gap. In our tests on 44 magnetic insulators of 3d metals, HSE06 missed the measured gap, mostly an edge of absorption, by 0.7 eV on average, and was usually too wide.", "The remaining notes are on the crystal's structure and ground state.", "In our tests on five chlorides and bromides, the gap in r²SCAN with a U was up to 1.5 eV too narrow.", "r²SCAN+U+rVV10 can choose the wrong magnetic order, or give one to a crystal that really has none."], "caution": "The crystal's structure or ground state is in some doubt; see the notes after the results.", "values": {"refractive_index_at_long_wavelengths": 1.65, "electronic_permittivity": 2.71, "refractive_index_at_589_nm": 1.68, "refractive_index_at_589_nm_by_polarisation": {"across c": 1.68, "along c": 1.66}, "birefringence_at_long_wavelengths": 0.019, "birefringence_at_589_nm": 0.021, "abbe_number": 31, "onset_of_direct_absorption_at_1_per_μm_eV": 4.11, "onset_above_band_gap_eV": 1.06, "onset_of_direct_absorption_at_10_per_μm_eV": 4.79, "direct_absorption_at_589_nm_per_μm": 0, "efficiency_of_an_ideal_solar_cell_0.5_μm_thick_by_direct_absorption_percent": 0.5}, "structure": {"cell": {"a": 6.986, "c": 6.704}, "sites": [["Rb", "1a", 0, 0, 0], ["Sr", "1d", "1/3", "2/3", 0.5], ["V", "1f", "2/3", "1/3", 0.5], ["Cl", "6l", 0.3908, 0.0504, 0.7092]], "relaxed_in": "r²SCAN+U+rVV10 (U = 1 eV on V)", "starting_structure": "a calculated one from the Alexandria database"}, "ground_state": {"method": "r²SCAN+U+rVV10", "program": "dft", "energy_above_hull_meV_per_atom": 74, "magnetic_order": "ferromagnetic", "kind_of_order_is_decided_in_this_method": false}, "notes_on_the_results": {"notes": ["Every transition is moved up by 1.47 eV, which makes the least direct gap 3.11 eV, as in HSE06. The band gap in HSE06 is 3.05 eV, and without phonons nothing is absorbed between the two.", "The transition across r²SCAN+U+rVV10's least direct gap, at M, is forbidden or nearly so: its Kane energy 2|p|²/m is under 0.01 eV. No transition at that point up to 3.0 eV higher has a mean Kane energy of 1 eV.", "Direct absorption that is under 1 per μm, but can still matter in a thick piece, begins at the least direct gap of 3.11 eV.", "The polarisations' onsets lie close together: their spread, from where one reaches 1 per μm to where all do, is 0.02 eV.", "Up to 10 eV, the mean ε₂, smoothed by 0.1 eV, has 6 peaks, of which the lowest in energy and the most prominent are 0.67 at 4.8 eV, 1.8 at 6.1 eV, 2.5 at 7.6 eV and 2.4 at 8.6 eV.", "Sunlight (AM1.5G) offers 1.6 mA/cm² above the band gap of 3.05 eV, of which a film 500 nm thick on a mirror, with no reflection at its front, absorbs 0.2 by direct transitions. With only the radiative loss of a perfect absorber with that gap, a film's efficiency would be 0.5%.", "The remaining notes are on the crystal's structure and ground state.", "The magnetic order is undecided, since the lowest states are too close to rank with confidence.", "The gap depends on the order: in r²SCAN+U+rVV10 and on the same k-points, another state, with opposed spins and no net moment, has a gap that is 0.07 eV wider."]}, "run_times": {"this_property": ["HSE06 single point with band energies (9 atoms, 3×3×3 k-mesh, bands at 3 k-points, spin-polarised): 56 s on 16 vCPUs (Intel Xeon).", "r²SCAN+U+rVV10 single point with independent-particle optics (9 atoms, 192 k-points, 98 bands, k·p interpolation between the k-points, spin-polarised): 41 s on 16 vCPUs (Intel Xeon).", "r²SCAN+U+rVV10 single point with independent-particle optics (9 atoms, 192 k-points, 1 k-point for the optics, 28 empty bands, spin-polarised): 38 s on 16 vCPUs (Intel Xeon).", "Together these used 36 vCPU-minutes."]}}